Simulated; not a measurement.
{"formula": "C14H10Li2O6", "space_group": "P2_1/c", "property": "surface energy and band edges", "of": {"face": "(1 0 -3)", "termination": "H (out of C2H2O), with H (out of C2H2) at 0.54 Å, C (out of C2H2O4) at 0.72 Å, half a plane of C2H2 at 1.08 Å, C at 1.36 Å, O (out of C2H2O) at 1.54 Å, LiC at 1.96 Å, C2H2 (out of C2H2O) at 2.26 Å, C4H4O4 (out of C6H6O4) at 2.99 Å, C at 3.53 Å, C2HO (out of C2H2O) at 3.67 Å and LiC at 3.99 Å beneath it as cut"}, "method": {"name": "r²SCAN+rVV10 on a slab, with HSE06 for the band edges that are marked so", "program": "dft", "known_error": "In our tests on ten faces, ionisation energies were on average 0.4 eV off in HSE06 and 0.8 in r²SCAN, and up to 1.1 and 1.7 too low (MgO), and seven faces' affinities 0.3 and 0.4 eV off on average, and up to 0.9 and 1.2; the surface energy is untested."}, "notes": ["Layers, chains or molecules can stay where the learned potential left them, with forces under the limit, so the outer atoms' moves are unsure.", "The cut isn't flat, but goes round some atoms.", "The slab is bare and stoichiometric. A learned potential (PET-OMat) chose its cut and starting positions, from which r²SCAN+rVV10 relaxed it, with its middle held. A reconstruction may have been missed.", "The remaining notes are on the crystal's structure and ground state.", "The gap in r²SCAN+rVV10 is typically 20 to 30% too narrow, by our tests."], "structure": {"cell": {"a": 8.031, "b": 5.059, "c": 14.655, "beta": 95.41}, "sites": [["Li", "4e", 0.007, 0.0421, 0.091], ["H", "4e", 0.0126, 0.1022, 0.3369], ["H", "4e", 0.0761, 0.7283, 0.7433], ["H", "4e", 0.2297, 0.0767, 0.5972], ["H", "4e", 0.2855, 0.1697, 0.288], ["H", "4e", 0.4071, 0.7208, 0.1974], ["C", "4e", 0.2838, 0.6663, 0.8779], ["C", "4e", 0.3206, 0.0295, 0.9959], ["C", "4e", 0.3635, 0.1069, 0.6053], ["C", "4e", 0.3644, 0.0362, 0.331], ["C", "4e", 0.3886, 0.6625, 0.4372], ["C", "4e", 0.4351, 0.1953, 0.0567], ["C", "4e", 0.4647, 0.5639, 0.161], ["O", "4e", 0.0537, 0.7365, 0.6767], ["O", "4e", 0.1226, 0.6878, 0.8645], ["O", "4e", 0.1663, 0.0596, 0.9991]], "relaxed_in": "r²SCAN+rVV10", "starting_structure": "a measured one from the Crystallography Open Database", "slab": {"atoms": 320, "thickness_A": 21.7, "surface_cell": {"a": 5.06, "b": 26.99, "gamma": 90.0}}}, "values": {"surface_energy_J_per_m2": 0.23, "ionisation_energy_eV": 5.15, "electron_affinity_eV": 3.92, "ionisation_energy_hse06_eV": 5.48, "electron_affinity_hse06_eV": 3.69, "gap_at_face_eV": 1.23, "tensile_surface_stress_averaged_over_directions_N_per_m": 0.0, "outer_atoms_move_out_from_slab_middle_A": {"H": 0.13}}, "ground_state": {"method": "r²SCAN+rVV10", "program": "dft", "energy_above_hull_meV_per_atom": 166, "magnetic_order": "none"}, "notes_on_the_results": {"notes": ["The cut breaks 2.9 Li–O (1.95 Å) bonds per nm², besides 1.5 H···O (1.79 Å) hydrogen bonds, for the two new faces together."]}, "run_times": {"this_property": ["The learned potential PET-OMat, first guess at the structure, which DFT may not use (64 atoms): 24 s on 4 vCPUs (AMD EPYC).", "The learned potential PET-OMat, screening and relaxations of candidate slabs, 5 runs: from 8 s (at most 128 atoms) to 18 min (at most 200 atoms, 8 faces) on 16 vCPUs, summing to 44 min.", "r²SCAN+rVV10 relaxation in a fixed cell, 6 runs (cell with vacuum): from 25 s (128 atoms, 8 k-points, 6 steps) to 9.4 min (320 atoms, 4 k-points, 12 steps) on 16 vCPUs, summing to 19 min.", "r²SCAN+rVV10 single point, 12 runs: from 8 s (64 atoms, 6 k-points, cell with vacuum) to 3.1 min (320 atoms, 4 k-points, cell with vacuum) on 16 vCPUs, summing to 7.6 min.", "r²SCAN+rVV10 single point with band energies, 5 runs: from 6 s (64 atoms, 30 k-points, bands at 1 k-point) to 9.6 min (320 atoms, 4 k-points, bands at 13 k-points, cell with vacuum) on 16 vCPUs, summing to 13 min.", "HSE06 single point with band energies (64 atoms, 30 k-points, bands at 4 k-points): 77 s on 32 vCPUs (AMD EPYC).", "HSE06 single point, 3 runs (cell with vacuum): from 62 s (128 atoms, 3 k-points) to 3.0 min (192 atoms, 3 k-points) on 16 vCPUs, summing to 5.6 min.", "Together these used 24 vCPU-hours.", "These runs were for 3 cuts of its faces together."]}}